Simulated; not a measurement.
{"material": "amorphous Zr₀.₈Ti₀.₂O₂ on GaN", "family": "amorphous insulators on GaN and silicon carbide", "design": {"channel": "GaN", "host": "Zr", "guest": "Ti", "share": 0.2, "nitrogen": 0}, "what": "one periodic stack of amorphous Zr₀.₈Ti₀.₂O₂ and GaN(0001), with two interfaces", "formula": "Ga120Ti7Zr28H18N120O79", "method": "Quenched from the melt with the learned potential PET-MAD, and partly relaxed in r²SCAN with the channel's inner planes held. The barriers use this stack's line-up, HSE06 edges for the channel, and dielectric-dependent PBE0 edges for the vibrating glass. The channel is two mirrored halves, whose backs are capped with hydrogen and face each other across a gap.", "check_against_measurements": {"summary": "Barriers for holes were compared with 18 photoemission values from three groups, mostly of simple oxides on GaN. A change of insulator within one group's values was 0.63 eV off, against 1.03 eV for predicting no change, but among the metal oxides alone it was hardly better than predicting no change. Barriers for electrons failed the same check (1.6 eV off, no better than no change), and oxynitrides, the interface's own dipole and the other properties are unchecked.", "properties": {"barrier for holes": {"bar": "missed, with an error in a change of 0.63 eV, where 0.5 was allowed and predicting no change gives 1.03", "least_change_taken_as_resolved": "0.65 eV"}}, "failed": {"barrier for electrons": "an error in a change of 1.63 eV, against a bar of 0.50 and 1.60 for predicting no change"}}, "known_limit": "Against 12 measured cases on GaN and SiC, ten of this method's conduction edges were within about 0.8 eV, as often high as low. MgO's was about 3 eV too low, and that of an oxide of Al and Ti 1.5 eV too high. So a change in the barrier for electrons between insulators was no better than predicting none.", "caveats": ["By our own rule, a cell is partly crystallised if its cations' strongest Bragg peak is over half a perfect crystal's. Glassy ones have 0.15 to 0.4 of it, and some lie between.", "The hybrid's gaps of these glasses can miss those of real films by about 2 eV either way. Silica's is 9.9 eV against a measured 8.9 (Afanas'ev and Stesmans, 2000), and MgO's barriers on GaN are 2.3 eV for holes and 0.1 for electrons, against a measured 1.2 and 2.8 (Supardan and colleagues, 2019)."], "against_photoemission": "This very pair wasn't compared. In the check's ZrO₂ on GaN, the insulator's conduction edge over the channel's valence edge is 0.32 eV below one group's measured value, and the barrier for holes is 0.75 eV above one group's measured value. This design may miss by another amount.", "quench_ps": 13.8, "partly_crystallised": false, "strongest_bragg_peak_of_the_cations": 0.29, "barriers_ev": {"electrons": 1.028, "holes": 1.098}, "r2scan_gap_at_one_k_point_ev": 2.396, "largest_force_left_ev_angstrom": 0.207, "structure_from_learned_potential": {"lattice_angstrom": [[9.567, 5.524, 0.0], [-9.567, 5.524, 0.0], [0.0, 0.0, 44.107]], "sites_fractional": [["Ga", 0.0072, 0.4993, 0.636], ["Ga", 0.1703, 0.8301, 0.6376], ["Ga", 0.0043, 0.9964, 0.6366], ["Ga", 0.1721, 0.3326, 0.6363], ["Ga", 0.3423, 0.6697, 0.6338], ["Ga", 0.3371, 0.1691, 0.6381], ["Ga", 0.5048, 0.5016, 0.6373], ["Ga", 0.6695, 0.8341, 0.6349], ["Ga", 0.502, 0.0006, 0.6358], ["Ga", 0.6713, 0.3364, 0.6358], ["Ga", 0.8378, 0.6678, 0.6364], ["Ga", 0.8386, 0.1677, 0.634], ["N", 0.1719, 0.6666, 0.6214], ["N", 0.3325, 0.0002, 0.6225], ["N", 0.1692, 0.1641, 0.6223], ["N", 0.3385, 0.4999, 0.6215], ["N", 0.5061, 0.8381, 0.6203], ["N", 0.5031, 0.3349, 0.6219], ["N", 0.6697, 0.6665, 0.6218], ["N", 0.8387, 0.9994, 0.6214], ["N", 0.6711, 0.169, 0.6215], ["N", 0.8402, 0.5011, 0.6221], ["N", 0.005, 0.8316, 0.6219], ["N", 0.007, 0.3339, 0.621], ["Ga", 0.167, 0.6671, 0.5773], ["Ga", 0.3325, 0.0001, 0.578], ["Ga", 0.1672, 0.1661, 0.5778], ["Ga", 0.3342, 0.4996, 0.5773], ["Ga", 0.501, 0.8345, 0.5766], ["Ga", 0.4999, 0.3334, 0.5777], ["Ga", 0.6668, 0.6662, 0.5775], ["Ga", 0.8344, 0.9997, 0.5772], ["Ga", 0.667, 0.167, 0.5772], ["Ga", 0.8343, 0.5002, 0.5776], ["Ga", 0.0009, 0.8332, 0.5777], ["Ga", 0.0015, 0.3339, 0.577], ["N", 0.0, 0.5, 0.5627], ["N", 0.1667, 0.8333, 0.5627], ["N", 0.0, 0.0, 0.5627], ["N", 0.1667, 0.3333, 0.5627], ["N", 0.3333, 0.6667, 0.5627], ["N", 0.3333, 0.1667, 0.5627], ["N", 0.5, 0.5, 0.5627], ["N", 0.6667, 0.8333, 0.5627], ["N", 0.5, 0.0, 0.5627], ["N", 0.6667, 0.3333, 0.5627], ["N", 0.8333, 0.6667, 0.5627], ["N", 0.8333, 0.1667, 0.5627], ["Ga", 0.0, 0.5, 0.5184], ["Ga", 0.1667, 0.8333, 0.5184], ["Ga", 0.0, 0.0, 0.5184], ["Ga", 0.1667, 0.3333, 0.5184], ["Ga", 0.3333, 0.6667, 0.5184], ["Ga", 0.3333, 0.1667, 0.5184], ["Ga", 0.5, 0.5, 0.5184], ["Ga", 0.6667, 0.8333, 0.5184], ["Ga", 0.5, 0.0, 0.5184], ["Ga", 0.6667, 0.3333, 0.5184], ["Ga", 0.8333, 0.6667, 0.5184], ["Ga", 0.8333, 0.1667, 0.5184], ["N", 0.1667, 0.6667, 0.5038], ["N", 0.3333, 1.0, 0.5038], ["N", 0.1667, 0.1667, 0.5038], ["N", 0.3333, 0.5, 0.5038], ["N", 0.5, 0.8333, 0.5038], ["N", 0.5, 0.3333, 0.5038], ["N", 0.6667, 0.6667, 0.5038], ["N", 0.8333, 1.0, 0.5038], ["N", 0.6667, 0.1667, 0.5038], ["N", 0.8333, 0.5, 0.5038], ["N", 0.0, 0.8333, 0.5038], ["N", 1.0, 0.3333, 0.5038], ["Ga", 0.1667, 0.6667, 0.4595], ["Ga", 0.3333, 1.0, 0.4595], ["Ga", 0.1667, 0.1667, 0.4595], ["Ga", 0.3333, 0.5, 0.4595], ["Ga", 0.5, 0.8333, 0.4595], ["Ga", 0.5, 0.3333, 0.4595], ["Ga", 0.6667, 0.6667, 0.4595], ["Ga", 0.8333, 1.0, 0.4595], ["Ga", 0.6667, 0.1667, 0.4595], ["Ga", 0.8333, 0.5, 0.4595], ["Ga", 0.0, 0.8333, 0.4595], ["Ga", 1.0, 0.3333, 0.4595], ["N", 0.0, 0.5, 0.445], ["N", 0.1667, 0.8333, 0.445], ["N", 0.0, 0.0, 0.445], ["N", 0.1667, 0.3333, 0.445], ["N", 0.3333, 0.6667, 0.445], ["N", 0.3333, 0.1667, 0.445], ["N", 0.5, 0.5, 0.445], ["N", 0.6667, 0.8333, 0.445], ["N", 0.5, 0.0, 0.445], ["N", 0.6667, 0.3333, 0.445], ["N", 0.8333, 0.6667, 0.445], ["N", 0.8333, 0.1667, 0.445], ["Ga", 0.0, 0.5, 0.4006], ["Ga", 0.1667, 0.8333, 0.4006], ["Ga", 0.0, 0.0, 0.4006], ["Ga", 0.1667, 0.3333, 0.4006], ["Ga", 0.3333, 0.6667, 0.4006], ["Ga", 0.3333, 0.1667, 0.4006], ["Ga", 0.5, 0.5, 0.4006], ["Ga", 0.6667, 0.8333, 0.4006], ["Ga", 0.5, 0.0, 0.4006], ["Ga", 0.6667, 0.3333, 0.4006], ["Ga", 0.8333, 0.6667, 0.4006], ["Ga", 0.8333, 0.1667, 0.4006], ["N", 0.1667, 0.6667, 0.3861], ["N", 0.3333, 1.0, 0.3861], ["N", 0.1667, 0.1667, 0.3861], ["N", 0.3333, 0.5, 0.3861], ["N", 0.5, 0.8333, 0.3861], ["N", 0.5, 0.3333, 0.3861], ["N", 0.6667, 0.6667, 0.3861], ["N", 0.8333, 1.0, 0.3861], ["N", 0.6667, 0.1667, 0.3861], ["N", 0.8333, 0.5, 0.3861], ["N", 0.0, 0.8333, 0.3861], ["N", 1.0, 0.3333, 0.3861], ["H", 0.3333, 1.0, 0.363], ["H", 0.1667, 0.1667, 0.363], ["H", 0.3333, 0.5, 0.363], ["H", 0.5, 0.8333, 0.363], ["H", 0.6667, 0.6667, 0.363], ["H", 0.6667, 0.1667, 0.363], ["H", 0.8333, 0.5, 0.363], ["H", 0.0, 0.8333, 0.363], ["H", 1.0, 0.3333, 0.363], ["Ga", 0.9945, 0.5003, 0.0002], ["Ga", 0.1701, 0.8335, 0.9954], ["Ga", 0.0015, 0.0026, 0.9994], ["Ga", 0.1683, 0.3342, 0.0034], ["Ga", 0.3327, 0.6638, 0.9985], ["Ga", 0.3319, 0.1682, 0.0034], ["Ga", 0.5035, 0.5038, 0.0016], ["Ga", 0.6706, 0.837, 0.0012], ["Ga", 0.5061, 0.0112, 0.9969], ["Ga", 0.6662, 0.3414, 0.0003], ["Ga", 0.8351, 0.6684, 0.0005], ["Ga", 0.8383, 0.1713, 0.0014], ["N", 0.1667, 0.6668, 0.0132], ["N", 0.3349, 0.9986, 0.0132], ["N", 0.1644, 0.1655, 0.0163], ["N", 0.3362, 0.5021, 0.0153], ["N", 0.4997, 0.8377, 0.0117], ["N", 0.4995, 0.3371, 0.016], ["N", 0.6691, 0.6693, 0.0156], ["N", 0.8362, 0.0036, 0.0151], ["N", 0.671, 0.1739, 0.014], ["N", 0.8326, 0.5029, 0.0157], ["N", 0.0046, 0.8364, 0.0124], ["N", 0.0024, 0.3386, 0.0152], ["Ga", 0.1668, 0.6671, 0.0578], ["Ga", 0.3333, 0.9981, 0.058], ["Ga", 0.166, 0.1659, 0.0598], ["Ga", 0.3343, 0.501, 0.0593], ["Ga", 0.4995, 0.8342, 0.0576], ["Ga", 0.5005, 0.3343, 0.0596], ["Ga", 0.6672, 0.6668, 0.0593], ["Ga", 0.8343, 0.0005, 0.0591], ["Ga", 0.6668, 0.1674, 0.0585], ["Ga", 0.8333, 0.5002, 0.0593], ["Ga", 0.0016, 0.834, 0.0578], ["Ga", 1.0, 0.3344, 0.0593], ["N", 0.0, 0.5, 0.0734], ["N", 0.1667, 0.8333, 0.0734], ["N", 0.0, 0.0, 0.0734], ["N", 0.1667, 0.3333, 0.0734], ["N", 0.3333, 0.6667, 0.0734], ["N", 0.3333, 0.1667, 0.0734], ["N", 0.5, 0.5, 0.0734], ["N", 0.6667, 0.8333, 0.0734], ["N", 0.5, 0.0, 0.0734], ["N", 0.6667, 0.3333, 0.0734], ["N", 0.8333, 0.6667, 0.0734], ["N", 0.8333, 0.1667, 0.0734], ["Ga", 0.0, 0.5, 0.1178], ["Ga", 0.1667, 0.8333, 0.1178], ["Ga", 0.0, 0.0, 0.1178], ["Ga", 0.1667, 0.3333, 0.1178], ["Ga", 0.3333, 0.6667, 0.1178], ["Ga", 0.3333, 0.1667, 0.1178], ["Ga", 0.5, 0.5, 0.1178], ["Ga", 0.6667, 0.8333, 0.1178], ["Ga", 0.5, 0.0, 0.1178], ["Ga", 0.6667, 0.3333, 0.1178], ["Ga", 0.8333, 0.6667, 0.1178], ["Ga", 0.8333, 0.1667, 0.1178], ["N", 0.1667, 0.6667, 0.1323], ["N", 0.3333, 1.0, 0.1323], ["N", 0.1667, 0.1667, 0.1323], ["N", 0.3333, 0.5, 0.1323], ["N", 0.5, 0.8333, 0.1323], ["N", 0.5, 0.3333, 0.1323], ["N", 0.6667, 0.6667, 0.1323], ["N", 0.8333, 1.0, 0.1323], ["N", 0.6667, 0.1667, 0.1323], ["N", 0.8333, 0.5, 0.1323], ["N", 0.0, 0.8333, 0.1323], ["N", 1.0, 0.3333, 0.1323], ["Ga", 0.1667, 0.6667, 0.1766], ["Ga", 0.3333, 1.0, 0.1766], ["Ga", 0.1667, 0.1667, 0.1766], ["Ga", 0.3333, 0.5, 0.1766], ["Ga", 0.5, 0.8333, 0.1766], ["Ga", 0.5, 0.3333, 0.1766], ["Ga", 0.6667, 0.6667, 0.1766], ["Ga", 0.8333, 1.0, 0.1766], ["Ga", 0.6667, 0.1667, 0.1766], ["Ga", 0.8333, 0.5, 0.1766], ["Ga", 0.0, 0.8333, 0.1766], ["Ga", 1.0, 0.3333, 0.1766], ["N", 0.0, 0.5, 0.1912], ["N", 0.1667, 0.8333, 0.1912], ["N", 0.0, 0.0, 0.1912], ["N", 0.1667, 0.3333, 0.1912], ["N", 0.3333, 0.6667, 0.1912], ["N", 0.3333, 0.1667, 0.1912], ["N", 0.5, 0.5, 0.1912], ["N", 0.6667, 0.8333, 0.1912], ["N", 0.5, 0.0, 0.1912], ["N", 0.6667, 0.3333, 0.1912], ["N", 0.8333, 0.6667, 0.1912], ["N", 0.8333, 0.1667, 0.1912], ["Ga", 0.0, 0.5, 0.2355], ["Ga", 0.1667, 0.8333, 0.2355], ["Ga", 0.0, 0.0, 0.2355], ["Ga", 0.1667, 0.3333, 0.2355], ["Ga", 0.3333, 0.6667, 0.2355], ["Ga", 0.3333, 0.1667, 0.2355], ["Ga", 0.5, 0.5, 0.2355], ["Ga", 0.6667, 0.8333, 0.2355], ["Ga", 0.5, 0.0, 0.2355], ["Ga", 0.6667, 0.3333, 0.2355], ["Ga", 0.8333, 0.6667, 0.2355], ["Ga", 0.8333, 0.1667, 0.2355], ["N", 0.1667, 0.6667, 0.25], ["N", 0.3333, 1.0, 0.25], ["N", 0.1667, 0.1667, 0.25], ["N", 0.3333, 0.5, 0.25], ["N", 0.5, 0.8333, 0.25], ["N", 0.5, 0.3333, 0.25], ["N", 0.6667, 0.6667, 0.25], ["N", 0.8333, 1.0, 0.25], ["N", 0.6667, 0.1667, 0.25], ["N", 0.8333, 0.5, 0.25], ["N", 0.0, 0.8333, 0.25], ["N", 1.0, 0.3333, 0.25], ["H", 0.3333, 1.0, 0.2732], ["H", 0.1667, 0.1667, 0.2732], ["H", 0.3333, 0.5, 0.2732], ["H", 0.5, 0.8333, 0.2732], ["H", 0.6667, 0.6667, 0.2732], ["H", 0.6667, 0.1667, 0.2732], ["H", 0.8333, 0.5, 0.2732], ["H", 0.0, 0.8333, 0.2732], ["H", 1.0, 0.3333, 0.2732], ["O", 0.6716, 0.8448, 0.6769], ["O", 0.2991, 0.0539, 0.9025], ["O", 0.2077, 0.3297, 0.6774], ["O", 0.4755, 0.0973, 0.7464], ["O", 0.955, 0.1852, 0.7299], ["Zr", 0.7773, 0.7875, 0.7614], ["O", 0.1791, 0.7983, 0.7937], ["O", 0.837, 0.4587, 0.7244], ["O", 0.5503, 0.0768, 0.956], ["O", 0.6367, 0.7563, 0.9039], ["O", 0.889, 0.704, 0.737], ["O", 0.3351, 0.5268, 0.7206], ["O", 0.0489, 0.5375, 0.7984], ["O", 0.8108, 0.0339, 0.7836], ["O", 0.3079, 0.6172, 0.8426], ["O", 0.3021, 0.6132, 0.9575], ["Zr", 0.921, 0.3378, 0.8182], ["Zr", 0.2023, 0.6432, 0.7035], ["Zr", 0.1437, 0.6217, 0.9335], ["O", 0.689, 0.8857, 0.7333], ["O", 0.0142, 0.0328, 0.9572], ["O", 0.6283, 0.6341, 0.7324], ["O", 0.8826, 0.1032, 0.9061], ["Zr", 0.0167, 0.1149, 0.7694], ["O", 0.0434, 0.4907, 0.8537], ["Zr", 0.166, 0.6714, 0.8311], ["O", 0.1209, 0.4378, 0.9139], ["O", 0.3699, 0.5707, 0.8965], ["Zr", 0.325, 0.4462, 0.9318], ["O", 0.3296, 0.3877, 0.8497], ["Ti", 0.5145, 0.0941, 0.8258], ["O", 0.1551, 0.7959, 0.6797], ["O", 0.6273, 0.7412, 0.7937], ["O", 0.1524, 0.0714, 0.8513], ["O", 0.984, 0.6371, 0.9097], ["O", 0.361, 0.2013, 0.6802], ["O", 0.4778, 0.9202, 0.8432], ["Zr", 0.8461, 0.0056, 0.7017], ["O", 0.6986, 0.8319, 0.9604], ["O", 0.8495, 0.3323, 0.7735], ["O", 0.1691, 0.3183, 0.9614], ["Zr", 0.5212, 0.7206, 0.71], ["O", 0.4929, 0.022, 0.6762], ["Ti", 0.0211, 0.1744, 0.9382], ["Zr", 0.7397, 0.7262, 0.8708], ["O", 0.0344, 0.4861, 0.6777], ["O", 0.1584, 0.2341, 0.9001], ["O", 0.7922, 0.4077, 0.8324], ["O", 0.3863, 0.786, 0.7303], ["Zr", 0.1396, 0.9536, 0.8123], ["O", 0.0761, 0.3101, 0.7851], ["O", 0.5895, 0.251, 0.7919], ["Zr", 0.5215, 0.1752, 0.7019], ["Zr", 0.3265, 0.8926, 0.759], ["Zr", 0.9518, 0.5649, 0.7609], ["O", 0.5223, 0.9493, 0.7849], ["O", 0.0867, 0.4779, 0.7361], ["Zr", 0.3325, 0.2249, 0.873], ["O", 0.5072, 0.5397, 0.9583], ["O", 0.669, 0.3488, 0.6781], ["O", 0.1959, 0.1393, 0.79], ["Ti", 0.677, 0.4445, 0.8119], ["O", 0.8138, 0.6534, 0.9584], ["O", 0.7107, 0.1378, 0.8211], ["O", 0.9928, 0.971, 0.679], ["O", 0.4327, 0.344, 0.9104], ["O", 0.5047, 0.3385, 0.7283], ["O", 0.3662, 0.69, 0.6751], ["O", 0.6482, 0.5612, 0.8402], ["O", 0.868, 0.1785, 0.9594], ["Zr", 0.4579, 0.7835, 0.882], ["O", 0.7251, 0.583, 0.9063], ["Zr", 0.1757, 0.4284, 0.8702], ["O", 0.8633, 0.1722, 0.6756], ["O", 0.1242, 0.8166, 0.8506], ["Zr", 0.1319, 0.8573, 0.8962], ["Ti", 0.6725, 0.6825, 0.9398], ["O", 0.9489, 0.9546, 0.7354], ["Zr", 0.0567, 0.8581, 0.7127], ["O", 0.2574, 0.7537, 0.8951], ["Ti", 0.2172, 0.434, 0.7576], ["Zr", 0.9095, 0.3244, 0.7097], ["Zr", 0.4579, 0.5556, 0.8201], ["Zr", 0.7166, 0.1231, 0.925], ["O", 0.4827, 0.4052, 0.796], ["O", 0.3373, 0.5506, 0.7844], ["O", 0.2189, 0.9862, 0.7388], ["Zr", 0.6774, 0.1424, 0.7668], ["O", 0.1265, 0.7252, 0.7362], ["O", 0.9602, 0.5006, 0.9585], ["O", 0.6486, 0.3755, 0.9597], ["O", 0.3461, 0.183, 0.9627], ["O", 0.2519, 0.2879, 0.7432], ["O", 0.5665, 0.7385, 0.8488], ["Ti", 0.8148, 0.5083, 0.93], ["Zr", 0.3966, 0.2291, 0.7697], ["O", 0.5122, 0.5095, 0.6806], ["O", 0.8325, 0.6642, 0.6779], ["Zr", 0.4856, 0.2136, 0.9345], ["O", 0.7938, 0.5741, 0.785], ["O", 0.9589, 0.9006, 0.792], ["Zr", 0.7058, 0.5282, 0.7078], ["O", 0.354, 0.0489, 0.8005], ["O", 0.5756, 0.9667, 0.9012], ["O", 0.1761, 0.8059, 0.954], ["O", 0.9498, 0.868, 0.888], ["O", 0.7218, 0.3002, 0.914], ["Ti", 0.3451, 0.3598, 0.7025], ["O", 0.0113, 0.246, 0.8475], ["Zr", 0.6524, 0.9153, 0.817], ["O", 0.707, 0.1792, 0.7216], ["O", 0.4837, 0.1978, 0.8527], ["O", 0.8129, 0.9299, 0.8468], ["Zr", 0.9787, 0.0701, 0.8699]]}, "structure_after_r2scan": {"lattice_angstrom": [[9.567, 5.524, 0.0], [-9.567, 5.524, 0.0], [0.0, 0.0, 44.107]], "sites_fractional": [["Ga", 0.0019, 0.4959, 0.6358], ["Ga", 0.1657, 0.8278, 0.6375], ["Ga", 0.9997, 0.994, 0.6367], ["Ga", 0.1683, 0.3301, 0.6362], ["Ga", 0.3374, 0.6666, 0.6339], ["Ga", 0.3324, 0.1662, 0.6377], ["Ga", 0.5005, 0.4984, 0.6374], ["Ga", 0.6649, 0.8309, 0.6348], ["Ga", 0.4977, 0.9982, 0.6355], ["Ga", 0.6666, 0.3339, 0.6359], ["Ga", 0.8338, 0.6651, 0.637], ["Ga", 0.8346, 0.1655, 0.6338], ["N", 0.1675, 0.664, 0.6215], ["N", 0.3285, 0.9976, 0.6222], ["N", 0.1649, 0.1616, 0.6222], ["N", 0.3351, 0.4976, 0.6215], ["N", 0.5015, 0.835, 0.6204], ["N", 0.4991, 0.3324, 0.6218], ["N", 0.6663, 0.6638, 0.6219], ["N", 0.8344, 0.997, 0.6214], ["N", 0.6672, 0.167, 0.6215], ["N", 0.8359, 0.4988, 0.6222], ["N", 0.0006, 0.8291, 0.622], ["N", 0.0036, 0.3315, 0.621], ["Ga", 0.1665, 0.6668, 0.5774], ["Ga", 0.3319, 0.9998, 0.5779], ["Ga", 0.1666, 0.1657, 0.5778], ["Ga", 0.3339, 0.4993, 0.5774], ["Ga", 0.5005, 0.8342, 0.5767], ["Ga", 0.4995, 0.3333, 0.5777], ["Ga", 0.6664, 0.6657, 0.5776], ["Ga", 0.8339, 0.9994, 0.5772], ["Ga", 0.6664, 0.1669, 0.5773], ["Ga", 0.8337, 0.5, 0.5777], ["Ga", 0.0003, 0.8327, 0.5778], ["Ga", 0.0012, 0.3336, 0.577], ["N", 0.0, 0.5, 0.5627], ["N", 0.1667, 0.8333, 0.5627], ["N", 0.0, 0.0, 0.5627], ["N", 0.1667, 0.3333, 0.5627], ["N", 0.3333, 0.6667, 0.5627], ["N", 0.3333, 0.1667, 0.5627], ["N", 0.5, 0.5, 0.5627], ["N", 0.6667, 0.8333, 0.5627], ["N", 0.5, 0.0, 0.5627], ["N", 0.6667, 0.3333, 0.5627], ["N", 0.8333, 0.6667, 0.5627], ["N", 0.8333, 0.1667, 0.5627], ["Ga", 0.0, 0.5, 0.5184], ["Ga", 0.1667, 0.8333, 0.5184], ["Ga", 0.0, 0.0, 0.5184], ["Ga", 0.1667, 0.3333, 0.5184], ["Ga", 0.3333, 0.6667, 0.5184], ["Ga", 0.3333, 0.1667, 0.5184], ["Ga", 0.5, 0.5, 0.5184], ["Ga", 0.6667, 0.8333, 0.5184], ["Ga", 0.5, 0.0, 0.5184], ["Ga", 0.6667, 0.3333, 0.5184], ["Ga", 0.8333, 0.6667, 0.5184], ["Ga", 0.8333, 0.1667, 0.5184], ["N", 0.1667, 0.6667, 0.5038], ["N", 0.3333, 1.0, 0.5038], ["N", 0.1667, 0.1667, 0.5038], ["N", 0.3333, 0.5, 0.5038], ["N", 0.5, 0.8333, 0.5038], ["N", 0.5, 0.3333, 0.5038], ["N", 0.6667, 0.6667, 0.5038], ["N", 0.8333, 1.0, 0.5038], ["N", 0.6667, 0.1667, 0.5038], ["N", 0.8333, 0.5, 0.5038], ["N", 0.0, 0.8333, 0.5038], ["N", 1.0, 0.3333, 0.5038], ["Ga", 0.1667, 0.6667, 0.4595], ["Ga", 0.3333, 1.0, 0.4595], ["Ga", 0.1667, 0.1667, 0.4595], ["Ga", 0.3333, 0.5, 0.4595], ["Ga", 0.5, 0.8333, 0.4595], ["Ga", 0.5, 0.3333, 0.4595], ["Ga", 0.6667, 0.6667, 0.4595], ["Ga", 0.8333, 1.0, 0.4595], ["Ga", 0.6667, 0.1667, 0.4595], ["Ga", 0.8333, 0.5, 0.4595], ["Ga", 0.0, 0.8333, 0.4595], ["Ga", 1.0, 0.3333, 0.4595], ["N", 0.0, 0.5, 0.445], ["N", 0.1667, 0.8333, 0.445], ["N", 0.0, 0.0, 0.445], ["N", 0.1667, 0.3333, 0.445], ["N", 0.3333, 0.6667, 0.445], ["N", 0.3333, 0.1667, 0.445], ["N", 0.5, 0.5, 0.445], ["N", 0.6667, 0.8333, 0.445], ["N", 0.5, 0.0, 0.445], ["N", 0.6667, 0.3333, 0.445], ["N", 0.8333, 0.6667, 0.445], ["N", 0.8333, 0.1667, 0.445], ["Ga", 0.0, 0.5, 0.4006], ["Ga", 0.1667, 0.8333, 0.4006], ["Ga", 0.0, 0.0, 0.4006], ["Ga", 0.1667, 0.3333, 0.4006], ["Ga", 0.3333, 0.6667, 0.4006], ["Ga", 0.3333, 0.1667, 0.4006], ["Ga", 0.5, 0.5, 0.4006], ["Ga", 0.6667, 0.8333, 0.4006], ["Ga", 0.5, 0.0, 0.4006], ["Ga", 0.6667, 0.3333, 0.4006], ["Ga", 0.8333, 0.6667, 0.4006], ["Ga", 0.8333, 0.1667, 0.4006], ["N", 0.1667, 0.6667, 0.3861], ["N", 0.3333, 1.0, 0.3861], ["N", 0.1667, 0.1667, 0.3861], ["N", 0.3333, 0.5, 0.3861], ["N", 0.5, 0.8333, 0.3861], ["N", 0.5, 0.3333, 0.3861], ["N", 0.6667, 0.6667, 0.3861], ["N", 0.8333, 1.0, 0.3861], ["N", 0.6667, 0.1667, 0.3861], ["N", 0.8333, 0.5, 0.3861], ["N", 0.0, 0.8333, 0.3861], ["N", 1.0, 0.3333, 0.3861], ["H", 0.3333, 1.0, 0.363], ["H", 0.1667, 0.1667, 0.363], ["H", 0.3333, 0.5, 0.363], ["H", 0.5, 0.8333, 0.363], ["H", 0.6667, 0.6667, 0.363], ["H", 0.6667, 0.1667, 0.363], ["H", 0.8333, 0.5, 0.363], ["H", 0.0, 0.8333, 0.363], ["H", 1.0, 0.3333, 0.363], ["Ga", 0.9942, 0.5012, 0.0006], ["Ga", 0.1701, 0.8324, 0.9962], ["Ga", 0.0007, 0.0036, 0.9993], ["Ga", 0.1658, 0.3331, 0.0028], ["Ga", 0.3292, 0.6614, 0.998], ["Ga", 0.3331, 0.1704, 0.002], ["Ga", 0.5011, 0.5029, 0.0011], ["Ga", 0.6672, 0.838, 0.0009], ["Ga", 0.5, 0.0074, 0.9985], ["Ga", 0.6669, 0.3404, 0.9984], ["Ga", 0.8337, 0.6706, 0.0022], ["Ga", 0.835, 0.1706, 0.0012], ["N", 0.1658, 0.6658, 0.0139], ["N", 0.3318, 0.0001, 0.0137], ["N", 0.1645, 0.1661, 0.0159], ["N", 0.3342, 0.5002, 0.015], ["N", 0.4961, 0.8351, 0.0123], ["N", 0.5027, 0.3387, 0.0152], ["N", 0.6659, 0.6703, 0.0153], ["N", 0.8342, 0.0029, 0.015], ["N", 0.6686, 0.1732, 0.0139], ["N", 0.8307, 0.5032, 0.0155], ["N", 0.0044, 0.8376, 0.0128], ["N", 0.0002, 0.3376, 0.015], ["Ga", 0.1668, 0.667, 0.0581], ["Ga", 0.3327, 0.9989, 0.0581], ["Ga", 0.1662, 0.166, 0.0595], ["Ga", 0.3338, 0.5006, 0.0591], ["Ga", 0.4987, 0.8335, 0.0578], ["Ga", 0.5011, 0.3345, 0.059], ["Ga", 0.6664, 0.6669, 0.0593], ["Ga", 0.834, 0.0005, 0.059], ["Ga", 0.6667, 0.1679, 0.0584], ["Ga", 0.8325, 0.4996, 0.0592], ["Ga", 0.002, 0.8346, 0.058], ["Ga", 0.9999, 0.3343, 0.0592], ["N", 0.0, 0.5, 0.0734], ["N", 0.1667, 0.8333, 0.0734], ["N", 0.0, 0.0, 0.0734], ["N", 0.1667, 0.3333, 0.0734], ["N", 0.3333, 0.6667, 0.0734], ["N", 0.3333, 0.1667, 0.0734], ["N", 0.5, 0.5, 0.0734], ["N", 0.6667, 0.8333, 0.0734], ["N", 0.5, 0.0, 0.0734], ["N", 0.6667, 0.3333, 0.0734], ["N", 0.8333, 0.6667, 0.0734], ["N", 0.8333, 0.1667, 0.0734], ["Ga", 0.0, 0.5, 0.1178], ["Ga", 0.1667, 0.8333, 0.1178], ["Ga", 0.0, 0.0, 0.1178], ["Ga", 0.1667, 0.3333, 0.1178], ["Ga", 0.3333, 0.6667, 0.1178], ["Ga", 0.3333, 0.1667, 0.1178], ["Ga", 0.5, 0.5, 0.1178], ["Ga", 0.6667, 0.8333, 0.1178], ["Ga", 0.5, 0.0, 0.1178], ["Ga", 0.6667, 0.3333, 0.1178], ["Ga", 0.8333, 0.6667, 0.1178], ["Ga", 0.8333, 0.1667, 0.1178], ["N", 0.1667, 0.6667, 0.1323], ["N", 0.3333, 1.0, 0.1323], ["N", 0.1667, 0.1667, 0.1323], ["N", 0.3333, 0.5, 0.1323], ["N", 0.5, 0.8333, 0.1323], ["N", 0.5, 0.3333, 0.1323], ["N", 0.6667, 0.6667, 0.1323], ["N", 0.8333, 1.0, 0.1323], ["N", 0.6667, 0.1667, 0.1323], ["N", 0.8333, 0.5, 0.1323], ["N", 0.0, 0.8333, 0.1323], ["N", 1.0, 0.3333, 0.1323], ["Ga", 0.1667, 0.6667, 0.1766], ["Ga", 0.3333, 1.0, 0.1766], ["Ga", 0.1667, 0.1667, 0.1766], ["Ga", 0.3333, 0.5, 0.1766], ["Ga", 0.5, 0.8333, 0.1766], ["Ga", 0.5, 0.3333, 0.1766], ["Ga", 0.6667, 0.6667, 0.1766], ["Ga", 0.8333, 1.0, 0.1766], ["Ga", 0.6667, 0.1667, 0.1766], ["Ga", 0.8333, 0.5, 0.1766], ["Ga", 0.0, 0.8333, 0.1766], ["Ga", 1.0, 0.3333, 0.1766], ["N", 0.0, 0.5, 0.1912], ["N", 0.1667, 0.8333, 0.1912], ["N", 0.0, 0.0, 0.1912], ["N", 0.1667, 0.3333, 0.1912], ["N", 0.3333, 0.6667, 0.1912], ["N", 0.3333, 0.1667, 0.1912], ["N", 0.5, 0.5, 0.1912], ["N", 0.6667, 0.8333, 0.1912], ["N", 0.5, 0.0, 0.1912], ["N", 0.6667, 0.3333, 0.1912], ["N", 0.8333, 0.6667, 0.1912], ["N", 0.8333, 0.1667, 0.1912], ["Ga", 0.0, 0.5, 0.2355], ["Ga", 0.1667, 0.8333, 0.2355], ["Ga", 0.0, 0.0, 0.2355], ["Ga", 0.1667, 0.3333, 0.2355], ["Ga", 0.3333, 0.6667, 0.2355], ["Ga", 0.3333, 0.1667, 0.2355], ["Ga", 0.5, 0.5, 0.2355], ["Ga", 0.6667, 0.8333, 0.2355], ["Ga", 0.5, 0.0, 0.2355], ["Ga", 0.6667, 0.3333, 0.2355], ["Ga", 0.8333, 0.6667, 0.2355], ["Ga", 0.8333, 0.1667, 0.2355], ["N", 0.1667, 0.6667, 0.25], ["N", 0.3333, 1.0, 0.25], ["N", 0.1667, 0.1667, 0.25], ["N", 0.3333, 0.5, 0.25], ["N", 0.5, 0.8333, 0.25], ["N", 0.5, 0.3333, 0.25], ["N", 0.6667, 0.6667, 0.25], ["N", 0.8333, 1.0, 0.25], ["N", 0.6667, 0.1667, 0.25], ["N", 0.8333, 0.5, 0.25], ["N", 0.0, 0.8333, 0.25], ["N", 1.0, 0.3333, 0.25], ["H", 0.3333, 1.0, 0.2732], ["H", 0.1667, 0.1667, 0.2732], ["H", 0.3333, 0.5, 0.2732], ["H", 0.5, 0.8333, 0.2732], ["H", 0.6667, 0.6667, 0.2732], ["H", 0.6667, 0.1667, 0.2732], ["H", 0.8333, 0.5, 0.2732], ["H", 0.0, 0.8333, 0.2732], ["H", 1.0, 0.3333, 0.2732], ["O", 0.6606, 0.8372, 0.6766], ["O", 0.2876, 0.043, 0.9026], ["O", 0.1991, 0.3251, 0.6773], ["O", 0.459, 0.0821, 0.745], ["O", 0.9387, 0.1758, 0.7301], ["Zr", 0.7596, 0.7845, 0.7613], ["O", 0.1541, 0.7776, 0.7931], ["O", 0.8239, 0.4506, 0.7249], ["O", 0.5267, 0.0597, 0.9579], ["O", 0.6141, 0.7362, 0.9031], ["O", 0.8718, 0.6951, 0.7382], ["O", 0.3293, 0.5142, 0.7216], ["O", 0.0253, 0.5175, 0.7988], ["O", 0.7944, 0.011, 0.7829], ["O", 0.2856, 0.5996, 0.8427], ["O", 0.2948, 0.606, 0.9575], ["Zr", 0.8981, 0.3182, 0.8182], ["Zr", 0.1865, 0.6389, 0.7027], ["Zr", 0.1412, 0.62, 0.9334], ["O", 0.6717, 0.8825, 0.7327], ["O", 0.0017, 0.0309, 0.9574], ["O", 0.6168, 0.6309, 0.7319], ["O", 0.862, 0.0839, 0.9067], ["Zr", 0.0045, 0.1036, 0.769], ["O", 0.0197, 0.4722, 0.8543], ["Zr", 0.1409, 0.651, 0.8312], ["O", 0.1002, 0.426, 0.9143], ["O", 0.3478, 0.55, 0.8966], ["Zr", 0.3172, 0.4275, 0.9314], ["O", 0.3066, 0.3719, 0.8488], ["Ti", 0.4971, 0.0787, 0.8242], ["O", 0.1445, 0.7909, 0.6796], ["O", 0.6073, 0.7258, 0.7931], ["O", 0.1318, 0.0503, 0.8524], ["O", 0.9814, 0.6498, 0.912], ["O", 0.3512, 0.1929, 0.6797], ["O", 0.4633, 0.907, 0.8428], ["Zr", 0.8321, 0.9993, 0.7011], ["O", 0.6786, 0.8368, 0.9591], ["O", 0.8307, 0.3124, 0.773], ["O", 0.1579, 0.3123, 0.9609], ["Zr", 0.5069, 0.7135, 0.7098], ["O", 0.4838, 0.0143, 0.6759], ["Ti", 0.0029, 0.1701, 0.938], ["Zr", 0.7208, 0.7107, 0.8698], ["O", 0.0208, 0.4798, 0.6777], ["O", 0.1409, 0.2241, 0.8995], ["O", 0.766, 0.3823, 0.8328], ["O", 0.3672, 0.7715, 0.7303], ["Zr", 0.1217, 0.9379, 0.8118], ["O", 0.0599, 0.2958, 0.7846], ["O", 0.5696, 0.2322, 0.7908], ["Zr", 0.5099, 0.1671, 0.7013], ["Zr", 0.3073, 0.8791, 0.759], ["Zr", 0.9372, 0.5556, 0.7614], ["O", 0.5044, 0.934, 0.7843], ["O", 0.0764, 0.4715, 0.7359], ["Zr", 0.3137, 0.2134, 0.8714], ["O", 0.503, 0.5345, 0.9576], ["O", 0.6599, 0.3432, 0.6781], ["O", 0.181, 0.1271, 0.7908], ["Ti", 0.655, 0.4242, 0.8119], ["O", 0.8088, 0.6678, 0.9601], ["O", 0.6932, 0.1194, 0.8198], ["O", 0.9802, 0.965, 0.6787], ["O", 0.4203, 0.3303, 0.9082], ["O", 0.4904, 0.3292, 0.7283], ["O", 0.3521, 0.6795, 0.6753], ["O", 0.63, 0.5441, 0.8402], ["O", 0.854, 0.1749, 0.9592], ["Zr", 0.4298, 0.757, 0.8805], ["O", 0.7175, 0.5811, 0.9079], ["Zr", 0.151, 0.4098, 0.871], ["O", 0.8538, 0.168, 0.6754], ["O", 0.096, 0.7965, 0.8492], ["Zr", 0.1117, 0.8454, 0.8939], ["Ti", 0.6595, 0.6861, 0.9394], ["O", 0.9326, 0.9454, 0.7346], ["Zr", 0.0381, 0.8475, 0.7129], ["O", 0.2341, 0.7367, 0.8926], ["Ti", 0.2018, 0.4214, 0.7571], ["Zr", 0.8968, 0.3175, 0.71], ["Zr", 0.4367, 0.5379, 0.8194], ["Zr", 0.6815, 0.0787, 0.9267], ["O", 0.4625, 0.3874, 0.7958], ["O", 0.3173, 0.538, 0.7846], ["O", 0.2003, 0.9758, 0.7397], ["Zr", 0.6611, 0.124, 0.7652], ["O", 0.1082, 0.7161, 0.7355], ["O", 0.9611, 0.5095, 0.9593], ["O", 0.6679, 0.3754, 0.9568], ["O", 0.3509, 0.2, 0.9619], ["O", 0.2329, 0.2719, 0.7428], ["O", 0.5468, 0.7197, 0.8481], ["Ti", 0.8126, 0.5319, 0.9354], ["Zr", 0.3784, 0.2119, 0.7688], ["O", 0.5038, 0.5025, 0.6804], ["O", 0.8258, 0.6583, 0.6786], ["Zr", 0.4632, 0.1827, 0.9303], ["O", 0.7753, 0.5519, 0.7857], ["O", 0.9437, 0.8866, 0.7915], ["Zr", 0.6942, 0.5225, 0.7082], ["O", 0.3344, 0.0264, 0.7988], ["O", 0.534, 0.9204, 0.905], ["O", 0.1817, 0.8022, 0.9556], ["O", 0.9276, 0.8533, 0.8879], ["O", 0.6484, 0.2178, 0.9093], ["Ti", 0.3345, 0.3528, 0.7028], ["O", 0.9891, 0.2272, 0.8475], ["Zr", 0.6327, 0.8988, 0.8167], ["O", 0.6937, 0.1702, 0.7207], ["O", 0.4563, 0.1818, 0.8494], ["O", 0.7922, 0.9134, 0.8469], ["Zr", 0.9577, 0.0533, 0.8702]]}, "definitions": "The barrier for holes is the channel's valence edge less the insulator's, and that for electrons is the insulator's conduction edge less the channel's. By our own rule, the glass's valence edge passes over one filled level for every 20 anions, which in oxides usually puts it 0.2 to 0.7 eV under the highest, and with nitrogen can put it further. Its conduction edge passes over up to as many empty levels that are spread over fewer than ten atoms.", "run_times": ["r²SCAN and HSE06 on the channel's crystal (4 atoms): 11 s on 16 vCPUs (Intel Xeon).", "melt, quench and vibrations of the glass with PET-MAD, 6 runs (105 atoms): 2,358 to 2,592 s each on 4 vCPUs (AMD EPYC).", "r²SCAN relaxation of the glass in the DFT code, 6 runs (105 atoms): 241 to 847 s each on 16 vCPUs (AMD EPYC, Intel Xeon).", "levels of the glass in the DFT code, once with HSE06 and twice with dielectric-dependent PBE0, 6 runs (105 atoms): 270 to 961 s each on 16 vCPUs (AMD EPYC, Intel Xeon).", "melt and quench of the insulator on the channel with PET-MAD, 10 runs (282 atoms): 714 to 2,606 s each on 16 vCPUs (AMD EPYC, Intel Xeon).", "r²SCAN relaxation of the stack in the DFT code, 10 runs (372 atoms): 401 to 894 s each on 16 vCPUs (AMD EPYC, Intel Xeon)."]}